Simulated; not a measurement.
{"formula": "Ba2Zn2SnSi", "space_group": "P-6m2", "property": "band gap", "method": {"name": "HSE06, without phonons or spin–orbit coupling", "program": "dft", "known_error": "In our tests HSE06 closed several narrow gaps, of up to 0.3 eV, and an optical one of 0.75 eV. A zero can also be false where the real crystal has a lower symmetry."}, "values": {"band_gap_eV": 0.0, "band_gap_with_spin_orbit_eV": null}, "structure": {"cell": {"a": 4.527, "c": 9.941}, "sites": [["Ba", "2g", 0, 0, 0.2391], ["Zn", "1c", "1/3", "2/3", 0], ["Zn", "1f", "2/3", "1/3", 0.5], ["Sn", "1d", "1/3", "2/3", 0.5], ["Si", "1e", "2/3", "1/3", 0]], "relaxed_in": "r²SCAN", "starting_structure": "a calculated one from the Open Quantum Materials Database"}, "ground_state": {"method": "r²SCAN", "program": "dft", "energy_above_hull_meV_per_atom": 23, "band_gap_eV": 0.0, "band_gap_with_spin_orbit_eV": 0.0, "magnetic_order": "none"}, "notes_on_the_results": {"notes": ["HSE06 with spin–orbit coupling wasn't run, since so plain a metal would have no gap with it either."]}, "run_times": {"this_property": ["HSE06 single point with band energies (6 atoms, 108 k-points, bands at 3 k-points): 19 s on 16 vCPUs (AMD EPYC)."]}}